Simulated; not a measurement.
{"formula": "CaCu2S2", "space_group": "P-3m1", "property": "electric field gradients and quadrupole couplings", "method": {"name": "r²SCAN", "program": "dft", "known_error": "In our tests on 74 crystals, 83 quadrupole couplings of various elements lay typically 10% from the measured ones, and within 25% four times in five, though small ones can be far off."}, "notes": ["The gradients are for atoms at rest. Vzz is the tensor's principal value of largest size. A coupling is the size of eQVzz/h, for the isotope's tabulated quadrupole moment Q (Stone, IAEA, INDC(NDS)-0833, 2021).", "The remaining notes are on the crystal's structure and ground state.", "r²SCAN puts Cu's and Ag's filled d levels too high, so such a compound's gap is typically 0.6 to 1.1 eV too narrow, and can close."], "caution": "The crystal's structure or ground state is in some doubt; see the notes after the results.", "structure": {"cell": {"a": 3.894, "c": 6.505}, "sites": [["Ca", "1a", 0, 0, 0], ["Cu", "2d", "1/3", "2/3", 0.3743], ["S", "2d", "1/3", "2/3", 0.7412]], "relaxed_in": "r²SCAN", "starting_structure": "a measured one from the Crystallography Open Database"}, "values": {"sites": {"Ca": {"Vzz_1e21_V_per_m2": -0.24, "asymmetry": 0.0, "isotope": "43Ca", "quadrupole_coupling_size_MHz": 0.238, "highest_NQR_line_MHz": 0.051}, "Cu": {"Vzz_1e21_V_per_m2": 1.01, "asymmetry": 0.0, "Vzz_axis": "along c (towards a neighbouring S)", "isotope": "63Cu", "quadrupole_coupling_size_MHz": 5.38, "highest_NQR_line_MHz": 2.69}, "S": {"Vzz_1e21_V_per_m2": -0.138, "asymmetry": 0.0, "isotope": "33S", "quadrupole_coupling_size_MHz": 0.232, "highest_NQR_line_MHz": 0.116}}}, "ground_state": {"method": "r²SCAN", "program": "dft", "energy_above_hull_meV_per_atom": 17, "magnetic_order": "none"}, "notes_on_the_results": {"notes": ["By Löwdin's projections, Cu's d orbitals hold 9.83 electrons, and dxy + dx²−y² − (dxz + dyz)/2 − dz² is +0.02, with z along the axis of Vzz. These counts move charge from anions to cations, so they compare only between sites with like neighbours, and to about 0.03 electron. A positive imbalance makes Vzz more positive, but uneven p orbitals, which aren't counted, often outweigh it.", "The remaining notes are on the crystal's structure and ground state.", "Only estimates put some other structures of this formula higher, so one may still be lower. They rest partly on a stored DFT result in the DFT code's r²SCAN+rVV10, shifted by a fit to the scale of the DFT code's r²SCAN, and partly on a structure that a learned potential relaxed, and DFT didn't."]}, "run_times": {"this_property": ["r²SCAN single point with electric field gradients (5 atoms, 450 k-points): 5 s on 4 vCPUs (AMD EPYC).", "r²SCAN single point (5 atoms, 450 k-points): 4 s on 4 vCPUs (AMD EPYC).", "Together these used 36 vCPU-seconds."]}}